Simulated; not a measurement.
{"formula": "Ti5Ni2Zn4", "space_group": "Pbam", "property": "relaxed structure and formation energy", "method": {"name": "r²SCAN", "program": "dft", "known_error": "On alloys and other crystals with few anions or none in our tests, it missed measured formation enthalpies by 0.05 eV per atom and volumes by 1.5% on average. Its competing phases and elements may have used any of our builds. Put on one zero, their energies agreed within 0.13 meV per atom in nine of ten, but about one magnetic run in fifty ended in another state."}, "notes": ["A learned potential took the relaxation's first steps, and DFT finished it. No distortion of lower symmetry was looked for, except any that an order of spins or orbitals brings, so the crystal may be unstable against one.", "The hull is built from a list of measured and predicted phases of these elements, in the same method. Most of those were relaxed by a learned potential and then loosely by DFT, which in a few left the potential's cell as it was.", "In our tests the cohesive energies of 22 transition metals missed by 0.4 eV per atom on average, and a compound carries its elements' errors in proportion.", "The states at the Fermi level are averaged over about 0.1 eV.", "A label such as Ti1 counts that element's sites, in the structure's order.", "The formation energy is relative to ω-Ti (lower in r²SCAN than its usual form), ferromagnetic fcc Ni and hcp Zn.", "Our list of phases has no other structure of this formula, so none was compared.", "r²SCAN can give a metal moments that are too large, or that the real one lacks, and can choose the wrong order."], "caution": "Some of these results are doubtful; see the notes after them.", "structure": {"cell": {"a": 6.802, "b": 15.744, "c": 2.984}, "sites": [["Ti", "2a", 0, 0, 0], ["Ti", "4g", 0.1337, 0.4234, 0], ["Ti", "4g", 0.2441, 0.7187, 0], ["Ni", "4h", 0.0472, 0.3063, 0.5], ["Zn", "4h", 0.0652, 0.8496, 0.5], ["Zn", "4h", 0.2048, 0.5708, 0.5]], "relaxed_in": "r²SCAN", "before_relaxation": {"source": "a calculated one from the Alexandria database", "space_group": "Pbam", "cell": {"a": 6.842, "b": 15.905, "c": 3.004}, "sites": [["Ti", "2a", 0, 0, 0], ["Ti", "4g", 0.1363, 0.4235, 0], ["Ti", "4g", 0.2412, 0.7184, 0], ["Ni", "4h", 0.0503, 0.3066, 0.5], ["Zn", "4h", 0.0629, 0.8501, 0.5], ["Zn", "4h", 0.2034, 0.57, 0.5]]}}, "values": {"formation_energy_eV_per_atom": -0.33, "energy_above_hull_meV_per_atom": 0, "cohesive_energy_eV_per_atom": 3.84, "band_gap_eV": 0.0, "states_at_fermi_level_per_eV_per_atom": 0.65, "unenhanced_sommerfeld_coefficient_mJ_per_K2_per_mol_of_atoms": 1.53, "density_g_per_cm3": 6.43, "volume_Å3_per_atom": 14.53, "magnetic_order": "ferromagnetic", "kind_of_order_is_decided_in_this_method": false, "net_moment_μB_per_formula_unit": 1.72, "dimensions_of_bonding": 3, "is_polar": false, "nearest_neighbours_Å": {"Ti–Ni": 2.44, "Ni–Zn": 2.57, "Ti–Zn": 2.74}, "neighbours": {"Ti1": "8 Zn (4 at 2.74 and 4 at 2.83 Å) and 4 Ti (2 at 2.77 and 2 at 2.98 Å) [cuboctahedron]", "Ti2": "2 Ni at 2.44 Å (75° apart), 6 Zn (2 at 2.75, 2 at 2.79 and 2 at 2.80 Å) and 4 Ti (1 at 2.77, 2 at 2.98 and 1 at 3.02 Å)", "Ti3": "4 Ni (2 at 2.48 and 2 at 2.51 Å), 6 Zn (2 at 2.78, 2 at 2.82 and 2 at 2.86 Å) and 2 Ti at 2.98 Å", "Ni": "6 Ti (2 at 2.44, 2 at 2.48 and 2 at 2.51 Å) and 3 Zn (1 at 2.57, 1 at 2.58 and 1 at 2.72 Å)", "Zn1": "2 Ni at 2.57 and 2.72 Å, 3 Zn (1 at 2.75 and 2 at 2.98 Å) and 8 Ti at 2.79 to 2.86 Å", "Zn2": "1 Ni at 2.58 Å, 8 Ti at 2.74 to 2.80 Å and 3 Zn (1 at 2.75 and 2 at 2.98 Å) [anticuboctahedron]"}, "shortest_distances_of_other_pairs_Å": {"Ni–Ni": 2.98}, "lowest_mixture_of_other_formulas": [{"formula": "Ti11Ni4Zn9", "space_group": "Cmmm", "share_of_atoms": 0.935, "formation_energy_eV_per_atom": -0.322, "structure_is_from": "Alexandria"}, {"formula": "TiNiZn", "space_group": "Cmcm", "share_of_atoms": 0.039, "formation_energy_eV_per_atom": -0.384, "structure_is_from": "Alexandria"}, {"formula": "TiNi", "space_group": "Cmcm", "share_of_atoms": 0.026, "formation_energy_eV_per_atom": -0.4, "structure_is_from": "the Materials Project"}], "energy_above_that_mixture_meV_per_atom": -4}, "notes_on_the_results": {"notes": ["Another state ties with parallel spins, which are shown by convention.", "The relaxed crystal is itself among the listed phases, one from Alexandria.", "The magnetic order is undecided, since the lowest states are too close to rank with confidence."]}, "run_times": {"relaxation_and_ground_state": ["The learned potential PET-OMat, first guess at the structure, which DFT may not use (22 atoms): 12 s on 4 vCPUs (AMD EPYC).", "r²SCAN single point, 9 runs: from 17 s (22 atoms, 112 k-points, light settings) to 6.9 min (22 atoms, 112 k-points, spin-polarised, light settings) on 4 vCPUs, summing to 17 min.", "r²SCAN single point, 7 runs (spin-polarised): from 15 s (22 atoms, 112 k-points, light settings) to 52 s (22 atoms, 336 k-points) on 16 vCPUs, summing to 3.5 min.", "r²SCAN single point, 3 runs (spin-polarised): from 4 s (22 atoms, 324 k-points) to 6 s (44 atoms, 168 k-points) on one H100 GPU, summing to 15 s.", "r²SCAN relaxation (22 atoms, 120 k-points, spin-polarised, 5 steps): 45 s on 16 vCPUs (Intel Xeon).", "r²SCAN relaxation (44 atoms, 60 k-points, spin-polarised, 4 steps): 5 s on one H100 GPU.", "r²SCAN single point, 7 runs (spin-polarised, light settings): from 88 s (44 atoms, 60 k-points) to 6.0 min (22 atoms, 112 k-points) on 16 vCPUs, summing to 27 min.", "r²SCAN single point, 2 runs (44 atoms, spin-polarised, light settings): 14 s (72 k-points) and 2.3 min (56 k-points) on one H100 GPU.", "r²SCAN single point, 2 runs (22 atoms, 112 k-points, spin-polarised, light settings): 8.6 to 11 min each on 4 vCPUs (Intel Xeon 6975P-C).", "r²SCAN single point, with its SCF unconverged (22 atoms, 112 k-points, spin-polarised, light settings): 12 min on 4 vCPUs (AMD EPYC 9R45).", "r²SCAN single point with band energies (22 atoms, 336 k-points, bands at 158 k-points, spin-polarised): 1.8 min on 16 vCPUs (AMD EPYC).", "Together these used 12 vCPU-hours and 2.9 min of an H100."]}}